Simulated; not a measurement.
{"formula": "CrHP2O7·7H2O", "space_group": "P-1", "property": "Bader charges", "method": {"name": "r²SCAN+U+rVV10 (U = 1 eV on Cr), with Bader's analysis of the density", "program": "our DFT code", "known_error": "In our tests on over 100 crystals, our DFT code's and VASP's mean charges of an element differed by 0.01 e in the median, and by about 0.3 e at most, in perchlorates, where our DFT code's match a calculation with all the electrons."}, "notes": ["Sites are numbered by element in the order of the structure's list, and are given only where an element's atoms differ by 0.05 e or more.", "A Bader charge is not an oxidation state: in a salt it's usually smaller, and in an alloy it also counts how the atoms share the space.", "Our own script averages the atoms' charges, and gives any maximum of the density on a bond between two like atoms of a non-metal or metalloid to those atoms.", "The remaining notes are on the crystal's structure and ground state.", "In our tests on oxides, the gap in r²SCAN with a U missed measured ones by 0.5 eV on average, and was about as often too wide as too narrow.", "r²SCAN+U+rVV10 can choose the wrong magnetic order, or give one to a crystal that really has none."], "caution": "The crystal's structure or ground state is in some doubt; see the notes after the results.", "values": {"mean_charges_e": {"Cr": 1.99, "H": 0.65, "P": 3.87, "O": -1.39}, "charges_of_unlike_sites_e": {"O1": -1.5, "O2": -1.5, "O3": -1.53, "O4": -1.24, "O5": -1.26, "O6": -1.25, "O7": -1.47, "O8": -1.61, "O9": -1.26, "O10": -1.53, "O11": -1.27, "O12": -1.53, "O13": -1.29, "O14": -1.27}, "mean_basin_volumes_Å3": {"Cr": 7.6, "H": 1.6, "P": 2.8, "O": 16.8}}, "structure": {"cell": {"a": 6.926, "b": 8.735, "c": 10.513, "alpha": 68.21, "beta": 88.3, "gamma": 68.41}, "sites": [["Cr", "2i", 0.2247, 0.0822, 0.2313], ["H", "2i", 0.0781, 0.2649, 0.8263], ["H", "2i", 0.1142, 0.0843, 0.8156], ["H", "2i", 0.1758, 0.2779, 0.5993], ["H", "2i", 0.158, 0.2693, 0.4524], ["H", "2i", 0.2263, 0.8574, 0.4738], ["H", "2i", 0.2127, 0.405, 0.1036], ["H", "2i", 0.2332, 0.7635, 0.3671], ["H", "2i", 0.2625, 0.5868, 0.2556], ["H", "2i", 0.3003, 0.4709, 0.4151], ["H", "2i", 0.3962, 0.8749, 0.0907], ["H", "2i", 0.4026, 0.2689, 0.0569], ["H", "2i", 0.436, 0.4644, 0.6767], ["H", "2i", 0.4174, 0.1145, 0.8247], ["H", "2i", 0.4417, 0.0853, 0.5877], ["H", "2i", 0.4609, 0.8838, 0.6538], ["P", "2i", 0.2041, 0.674, 0.7203], ["P", "2i", 0.1965, 0.7346, 0.9729], ["O", "2i", -0.0042, 0.1009, 0.1138], ["O", "2i", 0.0338, 0.2524, 0.3056], ["O", "2i", 0.1502, 0.6135, 0.1055], ["O", "2i", 0.1611, 0.1835, 0.7835], ["O", "2i", 0.1771, 0.8798, 0.378], ["O", "2i", 0.2433, 0.2856, 0.5149], ["O", "2i", 0.2848, 0.4974, 0.6952], ["O", "2i", 0.2724, 0.6138, 0.8804], ["O", "2i", 0.2627, 0.29, 0.0917], ["O", "2i", 0.3028, 0.7995, 0.6359], ["O", "2i", 0.3264, 0.5716, 0.3452], ["O", "2i", 0.3729, 0.7897, 0.9899], ["O", "2i", 0.429, 0.9189, 0.1598], ["O", "2i", 0.4582, 0.0387, 0.3593]], "relaxed_in": "r²SCAN+U+rVV10 (U = 1 eV on Cr)", "starting_structure": "a measured one from the Crystallography Open Database"}, "ground_state": {"method": "r²SCAN+U+rVV10", "program": "our DFT code", "energy_above_hull_meV_per_atom": 0, "magnetic_order": "ferromagnetic", "kind_of_order_is_decided_in_this_method": false}, "notes_on_the_results": {"notes": ["The remaining notes are on the crystal's structure and ground state.", "The magnetic order is undecided, since the lowest states are too close to rank with confidence.", "The gap depends on the order: in r²SCAN+U+rVV10 and on the same k-points, another state, with opposed spins and no net moment, has a gap that is 0.06 eV wider."]}, "run_times": {"this_property": ["Our DFT code, r²SCAN+U+rVV10 single point with Bader charges (64 atoms, 90 k-points, spin-polarised): 2.3 min on 16 vCPUs (Intel Xeon)."]}}